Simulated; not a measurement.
{"material": "amorphous SiO₂/largely crystalline HfO₂ with an oxide layer of 50% Be and 50% V", "family": "dipole layers between amorphous silica and largely crystalline hafnia", "design": {"dopant": "V", "codopant": "Be", "share": 50}, "added_cations_1e14_per_cm2": {"Be": 3.63, "V": 3.63}, "method": "Learned potentials made this structure. NEP89 quenched the two films, and PET-MAD relaxed them, and then, with every mass set to 25 u, melted the middle of the stack at 5000 K, held it at 3200 K for 4.5 ps, cooled it to 1400 K in 9 ps and then to 100 K, and relaxed it. r²SCAN at 500 eV (PAW, Γ point, dipole correction) then relaxed it for up to 12 steps, towards 0.12 eV/Å. Atoms tagged 0 stayed where the potentials put them, and those tagged 2 moved as one body. The undoped stacks' and crystalline oxides' values were calculated beforehand in the DFT code, with the same PAW files. A threshold shift is the vacuum step of a blank, which is the same stack with a layer of HfO₂, less this stack's.", "check_against_measurements": "This method missed its check: for six elements, differences between mean shifts were 0.32 V off, where 0.25 was allowed and predicting no change gives 0.44. That supports a large change's direction, and not its size. The other quantities are unchecked. No measured shift was compared for Be. No measured shift was compared for V.", "limits": "There is no silicon channel, gate metal or fixed charge, and the layer was put at the interface by hand. The potentials have no explicit long-range electrostatics. PET-MAD's energies favour large dipoles more than r²SCAN's do, so it probably exaggerates differences between layers. The slab's free faces can set its gap. The melt's height is fixed by an assumed volume for each oxide, which the added thickness mostly repeats.", "note": "This is one small glass. Its step scatters from glass to glass by 0.6 to 1.2 V, depending on the layer, so only the mean of many is a prediction. A state's shares are as the DFT code divides it among the atoms, and another division would give other shares.", "zero_of_the_shifts": "The blank only adds HfO₂ to HfO₂, which should shift nothing, yet its vacuum step lies 0.26 ± 0.05 V from that of the stack with no layer, for an unknown cause. So the zero of these shifts is unsure by about that much, and those from the blank were mostly more negative than the measured ones.", "threshold_shift_of_all_cells_V": {"mean": 0.004, "standard_error": 0.084, "cells": 123, "mean_from_the_stack_with_no_layer": 0.261}, "r2SCAN": {"vacuum_step_hafnia_less_silica_eV": -2.331, "slab_gap_eV": 2.076, "highest_filled_state_shares": {"Si": 0.04, "O": 0.94, "Hf": 0.0, "Be": 0.02, "V": 0.0}, "lowest_empty_state_shares": {"Si": 0.01, "O": 0.28, "Hf": 0.04, "Be": 0.0, "V": 0.68}, "threshold_shift_V": 1.064, "largest_force_left_eV_per_angstrom": 0.091, "dopants": {"Be": {"effective_coordination_number": 3.31, "oxygen_bond_angstrom": 1.584, "share_of_its_oxygens_on_Si": 0.45, "share_of_its_oxygens_on_Hf": 0.45}, "V": {"effective_coordination_number": 3.78, "oxygen_bond_angstrom": 1.716, "share_of_its_oxygens_on_Si": 0.19, "share_of_its_oxygens_on_Hf": 0.62}}, "Si_O_Si_bridges": 43, "oxygens_on_one_Si": 10, "O_O_bonds": 0}, "structure_from_the_learned_potentials": {"cell_angstrom": [10.5, 10.5, 29.0], "elements": "Si O Si O O O O O O Si O O Si O O O Si O O O Si O O O Si O O O O O Si O Si Si Si Si Si Si O O O O O Si Si O O O Si O O Si O Si Si O O Si O Si O O O O Si O O O O O Si O O O O Hf O O O O Hf O O Hf O Hf Hf O O O O O Hf O Hf O Hf O Hf Hf Hf O Hf O Hf O Hf O Hf O O Hf O O Hf O Hf O O O O O O Hf Hf Hf Hf O O O O Hf O O O O O O O O O Hf O O O Be O V O O Be O O V O O O O V O O Be Be V O O", "tags": "1101011001111011100000001111101011110001110010010010100110011011100100011222211212221212111121121112121222112221121122111211122112222222111122121111111111111111111111", "positions_angstrom": [[8.48, 3.606, 14.288], [8.66, 2.554, 15.627], [9.562, 9.841, 6.588], [10.402, 8.971, 12.245], [8.583, 8.67, 5.98], [9.91, 4.345, 14.001], [0.201, 2.745, 12.189], [3.155, 3.699, 8.143], [9.185, 4.072, 5.883], [2.888, 5.326, 11.516], [2.986, 0.06, 10.124], [0.302, 0.553, 10.722], [7.759, 8.429, 9.747], [2.905, 9.26, 7.876], [3.911, 8.17, 10.155], [5.631, 3.492, 9.86], [2.788, 9.073, 9.478], [1.441, 1.63, 7.579], [7.373, 2.01, 6.062], [2.531, 6.176, 7.593], [7.741, 3.559, 6.514], [5.068, 5.57, 7.873], [2.299, 7.861, 5.652], [6.284, 1.317, 8.334], [1.076, 1.904, 11.128], [1.344, 2.868, 9.872], [9.221, 9.133, 9.833], [3.824, 4.053, 11.849], [7.145, 0.217, 12.436], [8.574, 0.166, 7.605], [6.088, 9.672, 11.709], [7.752, 3.458, 8.17], [3.166, 0.215, 11.721], [6.828, 2.595, 9.219], [5.396, 3.947, 11.438], [7.248, 1.808, 12.059], [7.122, 0.737, 7.078], [2.515, 6.272, 5.975], [0.587, 4.054, 7.598], [2.476, 1.651, 11.968], [5.864, 2.623, 12.269], [3.163, 5.576, 9.951], [2.121, 0.061, 5.674], [1.067, 1.28, 6.01], [1.074, 8.938, 13.361], [4.037, 5.784, 5.498], [10.129, 0.573, 5.675], [1.276, 8.662, 9.96], [3.575, 5.255, 8.427], [0.416, 9.106, 7.1], [6.12, 5.328, 11.744], [7.108, 8.424, 6.679], [1.969, 3.64, 14.04], [5.492, 5.781, 6.312], [1.964, 9.177, 6.549], [6.648, 9.556, 10.205], [4.715, 10.479, 12.043], [1.657, 3.068, 8.315], [7.347, 8.009, 8.238], [0.735, 3.989, 13.067], [7.279, 4.541, 14.785], [6.373, 9.893, 6.519], [3.462, 6.645, 12.299], [1.354, 5.086, 12.021], [0.041, 9.44, 10.671], [0.985, 2.749, 5.3], [1.237, 5.369, 5.427], [7.697, 2.049, 10.507], [6.233, 7.219, 6.046], [6.572, 4.59, 5.986], [0.334, 4.105, 5.998], [1.597, 7.49, 13.76], [0.785, 4.551, 16.852], [2.488, 8.152, 21.879], [0.725, 3.219, 23.694], [4.237, 7.038, 22.166], [5.983, 5.632, 21.68], [7.846, 6.652, 20.029], [4.406, 1.478, 19.958], [7.742, 0.412, 23.631], [5.564, 4.702, 15.909], [4.233, 3.223, 23.692], [0.732, 0.41, 23.637], [4.231, 1.788, 22.168], [3.537, 4.14, 16.433], [0.737, 7.036, 22.172], [9.189, 4.844, 19.738], [7.729, 3.221, 23.69], [0.506, 9.657, 14.795], [0.793, 1.407, 20.074], [5.931, 5.948, 17.433], [0.701, 4.688, 19.644], [9.48, 4.371, 23.267], [6.398, 3.31, 17.334], [3.062, 2.583, 15.246], [2.476, 0.375, 21.682], [9.451, 0.913, 19.446], [9.487, 2.927, 18.596], [6.691, 1.725, 16.125], [2.479, 4.37, 23.267], [2.371, 7.981, 18.966], [5.981, 2.903, 21.872], [8.444, 7.912, 18.486], [4.23, 5.662, 23.633], [0.727, 1.785, 22.165], [4.244, 8.471, 23.694], [5.286, 9.904, 19.048], [0.959, 7.421, 20.075], [5.982, 4.372, 23.261], [7.737, 8.471, 23.692], [5.988, 8.155, 21.871], [5.912, 5.936, 19.402], [3.618, 9.291, 19.768], [9.48, 5.631, 21.686], [2.737, 4.87, 19.756], [3.543, 0.509, 15.215], [9.49, 9.624, 23.263], [9.491, 8.153, 21.879], [1.464, 1.935, 16.137], [2.525, 0.564, 18.14], [5.752, 8.088, 12.131], [0.742, 8.468, 23.699], [4.696, 4.229, 19.533], [6.068, 2.687, 19.229], [10.369, 2.79, 16.801], [7.733, 1.787, 22.161], [5.99, 9.62, 23.262], [7.248, 4.278, 19.65], [4.019, 6.693, 19.931], [5.985, 0.378, 21.68], [7.728, 5.664, 23.639], [7.737, 7.038, 22.166], [4.234, 0.412, 23.636], [2.478, 2.899, 21.882], [9.486, 0.378, 21.676], [2.474, 5.627, 21.684], [1.193, 8.824, 17.431], [5.232, 2.621, 15.184], [2.537, 6.423, 15.732], [6.487, 8.36, 18.793], [0.731, 5.66, 23.644], [2.489, 9.621, 23.268], [9.13, 9.469, 19.297], [9.479, 2.906, 21.874], [2.518, 3.001, 18.894], [0.603, 5.483, 18.134], [7.668, 1.628, 20.06], [2.556, 1.422, 19.46], [6.174, 0.92, 17.941], [7.753, 7.17, 10.708], [4.326, 7.66, 11.496], [4.403, 9.324, 17.259], [9.154, 8.619, 16.616], [0.022, 9.599, 16.492], [4.157, 8.379, 14.624], [9.604, 6.139, 18.251], [9.974, 0.614, 17.336], [6.154, 10.363, 15.408], [4.567, 9.761, 15.617], [4.575, 5.73, 14.45], [2.345, 9.718, 12.709], [6.65, 6.729, 11.597], [2.311, 5.159, 16.674], [3.284, 6.887, 14.336], [2.241, 6.022, 18.14], [8.217, 2.508, 13.144]]}, "structure_after_r2SCAN": {"cell_angstrom": [10.5, 10.5, 29.0], "elements": "Si O Si O O O O O O Si O O Si O O O Si O O O Si O O O Si O O O O O Si O Si Si Si Si Si Si O O O O O Si Si O O O Si O O Si O Si Si O O Si O Si O O O O Si O O O O O Si O O O O Hf O O O O Hf O O Hf O Hf Hf O O O O O Hf O Hf O Hf O Hf Hf Hf O Hf O Hf O Hf O Hf O O Hf O O Hf O Hf O O O O O O Hf Hf Hf Hf O O O O Hf O O O O O O O O O Hf O O O Be O V O O Be O O V O O O O V O O Be Be V O O", "tags": "1101011001111011100000001111101011110001110010010010100110011011100100011222211212221212111121121112121222112221121122111211122112222222111122121111111111111111111111", "positions_angstrom": [[8.672, 3.586, 14.276], [8.916, 2.535, 15.598], [9.562, 9.841, 6.588], [10.521, 8.923, 12.265], [8.583, 8.67, 5.98], [10.062, 4.379, 13.992], [0.325, 2.756, 12.224], [3.155, 3.699, 8.143], [9.185, 4.072, 5.883], [2.995, 5.35, 11.518], [3.052, 0.085, 10.095], [0.365, 0.54, 10.788], [7.832, 8.439, 9.724], [2.905, 9.26, 7.876], [3.989, 8.205, 10.149], [5.667, 3.48, 9.875], [2.848, 9.089, 9.472], [1.441, 1.63, 7.579], [7.373, 2.01, 6.062], [2.531, 6.176, 7.593], [7.741, 3.559, 6.514], [5.068, 5.57, 7.873], [2.299, 7.861, 5.652], [6.284, 1.317, 8.334], [1.155, 1.895, 11.146], [1.375, 2.854, 9.879], [9.302, 9.13, 9.835], [3.919, 4.072, 11.856], [7.242, 0.237, 12.431], [8.574, 0.166, 7.605], [6.187, 9.704, 11.684], [7.752, 3.458, 8.17], [3.267, 0.223, 11.686], [6.852, 2.584, 9.215], [5.491, 3.969, 11.44], [7.344, 1.829, 12.056], [7.122, 0.737, 7.078], [2.515, 6.272, 5.975], [0.587, 4.054, 7.598], [2.567, 1.647, 11.976], [5.983, 2.673, 12.301], [3.215, 5.602, 9.952], [2.121, 0.061, 5.674], [1.067, 1.28, 6.01], [1.229, 8.913, 13.345], [4.037, 5.784, 5.498], [10.129, 0.573, 5.675], [1.355, 8.665, 9.983], [3.575, 5.255, 8.427], [0.416, 9.106, 7.1], [6.208, 5.355, 11.731], [7.108, 8.424, 6.679], [2.105, 3.651, 14.054], [5.492, 5.781, 6.312], [1.964, 9.177, 6.549], [6.744, 9.586, 10.185], [4.822, 10.528, 11.994], [1.657, 3.068, 8.315], [7.347, 8.009, 8.238], [0.881, 4.01, 13.07], [7.48, 4.514, 14.793], [6.373, 9.893, 6.519], [3.593, 6.66, 12.294], [1.469, 5.12, 12.035], [0.115, 9.425, 10.694], [0.985, 2.749, 5.3], [1.237, 5.369, 5.427], [7.752, 2.056, 10.493], [6.233, 7.219, 6.046], [6.572, 4.59, 5.986], [0.334, 4.105, 5.998], [1.77, 7.491, 13.798], [1.063, 4.497, 16.84], [2.842, 8.051, 21.853], [1.079, 3.118, 23.668], [4.591, 6.938, 22.14], [6.337, 5.531, 21.654], [8.185, 6.57, 20.01], [4.76, 1.369, 19.932], [8.095, 0.311, 23.605], [5.767, 4.674, 15.876], [4.587, 3.122, 23.667], [1.086, 0.309, 23.611], [4.585, 1.687, 22.142], [3.769, 4.088, 16.372], [1.091, 6.935, 22.147], [9.526, 4.77, 19.708], [8.083, 3.121, 23.664], [0.715, 9.677, 14.775], [1.132, 1.304, 20.05], [6.186, 5.888, 17.413], [1.038, 4.602, 19.615], [9.834, 4.27, 23.241], [6.62, 3.262, 17.3], [3.299, 2.552, 15.151], [2.83, 0.274, 21.656], [9.787, 0.84, 19.407], [9.824, 2.85, 18.566], [6.946, 1.703, 16.072], [2.833, 4.27, 23.242], [2.707, 7.907, 18.906], [6.335, 2.802, 21.846], [8.774, 7.838, 18.455], [4.584, 5.562, 23.608], [1.081, 1.684, 22.139], [4.597, 8.37, 23.668], [5.62, 9.836, 18.994], [1.321, 7.357, 20.043], [6.336, 4.272, 23.236], [8.091, 8.37, 23.666], [6.342, 8.054, 21.845], [6.241, 5.866, 19.37], [3.972, 9.192, 19.733], [9.834, 5.53, 21.661], [3.074, 4.785, 19.721], [3.792, 0.482, 15.175], [9.844, 9.523, 23.237], [9.845, 8.052, 21.853], [1.782, 1.9, 16.152], [2.868, 0.483, 18.118], [5.844, 8.127, 12.113], [1.096, 8.367, 23.674], [5.032, 4.142, 19.523], [6.403, 2.612, 19.188], [10.659, 2.74, 16.751], [8.086, 1.686, 22.135], [6.344, 9.52, 23.237], [7.594, 4.198, 19.576], [4.354, 6.605, 19.907], [6.338, 0.278, 21.654], [8.082, 5.563, 23.614], [8.091, 6.937, 22.141], [4.588, 0.311, 23.61], [2.832, 2.798, 21.856], [9.84, 0.277, 21.65], [2.827, 5.526, 21.658], [1.508, 8.772, 17.39], [5.466, 2.584, 15.157], [2.754, 6.392, 15.725], [6.816, 8.277, 18.771], [1.085, 5.559, 23.618], [2.842, 9.52, 23.242], [9.462, 9.394, 19.258], [9.833, 2.805, 21.848], [2.877, 2.901, 18.898], [0.934, 5.413, 18.128], [8.011, 1.546, 20.037], [2.901, 1.315, 19.455], [6.53, 0.858, 17.899], [7.834, 7.191, 10.7], [4.418, 7.709, 11.488], [4.731, 9.298, 17.212], [9.444, 8.548, 16.593], [0.305, 9.536, 16.474], [4.368, 8.357, 14.596], [9.947, 6.078, 18.244], [10.277, 0.554, 17.298], [6.401, 10.359, 15.329], [4.828, 9.739, 15.562], [4.779, 5.717, 14.419], [2.484, 9.694, 12.67], [6.733, 6.757, 11.586], [2.566, 5.103, 16.627], [3.475, 6.872, 14.32], [2.565, 5.939, 18.116], [8.348, 2.495, 13.14]]}, "run_times": ["melt and quench of 2 cells with the learned potential PET-MAD, 64 runs (166 atoms): 1,975 to 5,824 s each on 4 vCPUs (AMD EPYC, Intel Xeon).", "r²SCAN relaxation, 127 runs (166 atoms): 112 to 1,187 s each on 16 vCPUs (AMD EPYC, Intel Xeon).", "HSE06 single point, 4 runs (166 atoms): 580 to 856 s each on 16 vCPUs (AMD EPYC, Intel Xeon)."]}